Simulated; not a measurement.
{"formula": "Tl4VBr7", "space_group": "C2/m", "property": "relaxed structure and formation energy", "method": {"name": "r²SCAN+U+rVV10 (U = 1 eV on V)", "program": "our DFT code", "known_error": "On oxides and halides with a U in our tests, it missed measured formation enthalpies by 0.03 eV per atom and volumes by 2% on average. Its competing phases and elements may have used any of our builds. Put on one zero, their energies agreed within 0.13 meV per atom in nine of ten, but about one magnetic run in fifty ended in another state."}, "notes": ["A learned potential took the relaxation's first steps, and DFT finished it. No distortion of lower symmetry was looked for, except any that an order of spins or orbitals brings, so the crystal may be unstable against one.", "The values with spin–orbit coupling rest on a further run, with no atom moved and the spins started along c. All the others leave it out. In our tests on six compounds, our DFT code and VASP differed by 0.01 eV per atom on average in the coupling's effect on the formation energy.", "The hull is built from a list of measured and predicted phases of these elements, in the same method. Most of those were relaxed by a learned potential and then loosely by DFT, which in a few left the potential's cell as it was.", "The energies of the metals with a U, and of O₂, F₂ and Cl₂, each have a shift that is fitted to measured formation enthalpies.", "A label such as Tl1 counts that element's sites, in the structure's order.", "The formation energy is relative to hcp Tl, V's fitted energy and solid Br₂.", "Our list of phases has no other structure of this formula, so none was compared.", "Its gap is called direct or indirect in the zone of the magnetic cell, which is twice as large as the crystal's primitive cell and folds its bands.", "In our tests on five chlorides and bromides, the gap in r²SCAN with a U was up to 1.5 eV too narrow.", "r²SCAN+U+rVV10 can choose the wrong magnetic order, or give one to a crystal that really has none."], "caution": "Some of these results are doubtful; see the notes after them.", "values": {"formation_energy_eV_per_atom": -0.952, "energy_above_hull_meV_per_atom": 39, "band_gap_eV": 0.8, "gap_is_direct": true, "least_direct_gap_eV": 0.8, "density_g_per_cm3": 6.17, "volume_Å3_per_atom": 32.04, "magnetic_order": "antiferromagnetic", "kind_of_order_is_decided_in_this_method": true, "net_moment_μB_per_formula_unit": 0.0, "formation_energy_with_spin_orbit_eV_per_atom": -0.896, "band_gap_with_spin_orbit_eV": 0.78, "dimensions_of_bonding": 3, "is_polar": false, "nearest_neighbours_Å": {"V–Br": 2.53, "Tl–Br": 2.98}, "neighbours": {"Tl1": "8 Br at 3.19 to 3.73 Å [1 more Br at 4.37 Å]", "Tl2": "6 Br at 2.98 to 3.42 Å and 1 Tl at 3.32 Å [2 more Br at 3.98 Å]", "V": "6 Br (4 at 2.53 and 2 at 2.61 Å) [VBr₆ octahedron]", "Br1": "2 V at 2.61 Å (180° apart) and 4 Tl (2 at 3.41 and 2 at 3.71 Å)", "Br2": "1 V at 2.53 Å and 4 Tl (2 at 3.42 and 2 at 3.73 Å)", "Br3": "1 V at 2.53 Å and 4 Tl (2 at 3.22 and 2 at 3.63 Å)", "Br4": "4 Tl (1 at 2.98, 2 at 3.19 and 1 at 3.24 Å)"}, "lowest_mixture_of_other_formulas": [{"formula": "Tl3V2Br9", "space_group": "P6_3/mmc", "share_of_atoms": 0.583, "formation_energy_eV_per_atom": -1.018, "structure_is_by_analogy": true}, {"formula": "TlBr", "space_group": "Pm-3m", "share_of_atoms": 0.417, "formation_energy_eV_per_atom": -0.954, "structure_is_from": "the Materials Project"}], "energy_above_that_mixture_meV_per_atom": 39}, "structure": {"cell": {"a": 20.586, "b": 5.215, "c": 7.407, "beta": 104.77}, "sites": [["Tl", "4i", 0.3178, 0, 0.7633], ["Tl", "4i", 0.4232, 0, 0.3575], ["V", "2a", 0, 0, 0], ["Br", "2b", 0, 0.5, 0], ["Br", "4i", 0.0669, 0, 0.3372], ["Br", "4i", 0.1099, 0, 0.9062], ["Br", "4i", 0.2749, 0, 0.3109]], "relaxed_in": "r²SCAN+U+rVV10 (U = 1 eV on V)", "before_relaxation": {"source": "a calculated one from the Alexandria database", "space_group": "C2/m", "cell": {"a": 21.774, "b": 5.114, "c": 7.921, "beta": 106.54}, "sites": [["Tl", "4i", 0.3166, 0, 0.7422], ["Tl", "4i", 0.4222, 0, 0.347], ["V", "2a", 0, 0, 0], ["Br", "2b", 0, 0.5, 0], ["Br", "4i", 0.0619, 0, 0.3264], ["Br", "4i", 0.1065, 0, 0.9245], ["Br", "4i", 0.2797, 0, 0.3185]]}}, "notes_on_the_results": {"notes": ["Through its 8 Br, Tl1 shares faces with 4 Tl and 2 V, edges with 2 Tl, and corners with 8 Tl. Through its 6 Br, Tl2 shares faces with 2 Tl, edges with 2 Tl and 2 V, and corners with 8 Tl (Tl–Br–Tl 104 to 180°) and 2 V. Through its 6 Br, V shares faces with 4 Tl, edges with 4 Tl, and corners with 4 Tl and 2 V (V–Br–V 180°).", "Occupations of the d shells' natural orbitals, out of 1 for each spin, with U = 1 eV on V: V, majority 0.99 × 2, 0.40, 0.22, 0.17 and minority 0.26, 0.19, 0.10, 0.06 × 2.", "The electrons with a U may settle in several states, and this is the lowest that a search found in this cell."]}, "run_times": {"relaxation_and_ground_state": ["The learned potential PET-OMat, first guess at the structure, which DFT may not use (12 atoms): 11 s on 4 vCPUs (AMD EPYC).", "Our DFT code, r²SCAN+U+rVV10 single point, 3 runs (12 atoms): from 23 s (48 k-points, light settings) to 36 s (30 k-points, spin-polarised) on 4 vCPUs (Intel Xeon), summing to 90 s.", "Our DFT code, r²SCAN+U+rVV10 single point, 19 runs (spin-polarised): from 9 s (12 atoms, 64 k-points, light settings) to 28 s (24 atoms, 50 k-points, light settings) on 16 vCPUs, summing to 4.7 min.", "Our DFT code, r²SCAN+U+rVV10 search for the lowest filling of the orbitals, 2 runs (spin-polarised, light settings): 46 s (24 atoms, 4 k-points) and 6.3 min (12 atoms, 9 k-points) on 4 vCPUs (Intel Xeon).", "Our DFT code, r²SCAN+U+rVV10 relaxation, 5 runs (spin-polarised): from 15 s (12 atoms, 48 k-points, 2 steps) to 52 s (24 atoms, 60 k-points, 3 steps) on 16 vCPUs (Intel Xeon), summing to 2.2 min.", "Our DFT code, r²SCAN+U+rVV10 single point with band energies, 4 runs (24 atoms, spin-polarised): from 30 s (18 k-points, bands at 15 k-points) to 2.3 min (60 k-points, bands at 145 k-points) on 16 vCPUs (Intel Xeon), summing to 5.2 min.", "Our DFT code, r²SCAN+U+rVV10+SOC single point with band energies (24 atoms, 18 k-points, bands at 15 k-points): 75 s on 16 vCPUs (Intel Xeon).", "Together these used 4.2 vCPU-hours."]}}